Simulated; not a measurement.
{"formula": "ZnS", "space_group": "F-43m", "property": "core-level shift in X-ray photoemission", "of": {"line": "S 2p", "reference": "2H-TaS₂, in space group 194"}, "method": {"name": "r²SCAN without spin–orbit coupling, with a core electron taken out of one atom in a supercell of 32 atoms, and the valence electrons relaxed (ΔSCF). Our own script subtracts the reference crystal's result", "program": "VASP 6.6.1, with our DFT code and pydefect 0.10.1 for a charged supercell's images", "known_error": "In our tests on 31 lines of mostly covalent crystals with a gap and no oxygen or halogen, it missed the measured shifts by 0.3 eV on average, usually too high, and by about 0.9 in diamond, AlN and ZnS, while in ionic oxides most shifts were about 1 eV too high."}, "notes": ["The hole leaves the supercell charged. The screening part includes a correction of +0.45 eV for its periodic images, with the electrons' permittivity of 5.4 that our DFT code gives in r²SCAN.", "Counted from the valence band's top, as the known error's measurements of such crystals are too, a shift tells as much of that top as of the atom's charge. Counted from the Fermi level, as most spectra are, the line would lie higher by up to that top's real distance from the conduction band. The top is r²SCAN's, whose error differs between kinds of state, so a small shift between two crystals with unlike tops may be the functional's.", "A positive shift is a higher binding energy than the reference's. The initial-state part is from the level's depth in the ground state, and the screening part is positive where the hole is screened less well than in the reference. Satellites, vibrations and surfaces are left out.", "The level's depth is from the crystal's own cell, and the screening part from two runs of the supercell with the same settings, with the hole and without. There the hole's atom is a species of its own, and the others may have softer PAW files.", "The reference was calculated at its measured structure.", "The remaining notes are on the crystal's structure and ground state.", "The gap in r²SCAN is typically 20 to 30% too narrow, by our tests."], "structure": {"cell": {"a": 5.39}, "sites": [["Zn", "4a", 0, 0, 0], ["S", "4c", 0.25, 0.25, 0.25]], "relaxed_in": "r²SCAN", "starting_structure": "a measured one from the Crystallography Open Database"}, "values": {"binding_energy_from_the_valence_band_top_eV": 161.01, "binding_energy_shift_eV": 0.2, "initial_state_part_eV": -0.59, "screening_part_eV": 0.78, "counted_from": "the valence band's top", "reference_counted_from": "the Fermi level"}, "ground_state": {"method": "r²SCAN", "program": "our DFT code", "energy_above_hull_meV_per_atom": 0, "magnetic_order": "none"}, "run_times": {"this_property": ["Our DFT code, r²SCAN DFPT permittivity and Born charges with their ground state (2 atoms, 432 k-points, 432-point k-mesh for the density and further k-points of its own for the field's response): 7 s on 4 vCPUs (AMD EPYC).", "pydefect, image-charge correction: 2 s on 4 vCPUs (AMD EPYC).", "Its runs, timed or not, include those on its reference."]}}